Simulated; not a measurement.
{"formula": "La4Ni3Sb8", "space_group": "I-42m", "property": "electric field gradients and quadrupole couplings", "method": {"name": "r²SCAN+rVV10", "program": "our DFT code", "known_error": "In our tests on 74 crystals, 83 quadrupole couplings of various elements lay typically 10% from the measured ones, and within 25% four times in five, though small ones can be far off."}, "notes": ["The gradients are for atoms at rest. Vzz is the tensor's principal value of largest size. A coupling is the size of eQVzz/h, for the isotope's tabulated quadrupole moment Q (Stone, IAEA, INDC(NDS)-0833, 2021). A site's number counts its element's sites in the structure's order.", "Spin–orbit coupling is left out, which can move the gradients at and beside Sb. In our tests it moved some heavy elements' by next to nothing, and Bi's in Bi₂Se₃ by over half."], "caution": "Some of these results are doubtful; see the notes after them.", "structure": {"cell": {"a": 6.219, "c": 19.925}, "sites": [["La", "8i", 0.2491, 0.2491, 0.12], ["Ni", "2a", 0, 0, 0], ["Ni", "4c", 0, 0.5, 0], ["Sb", "4d", 0, 0.5, 0.25], ["Sb", "4e", 0, 0, 0.2497], ["Sb", "8i", 0.2447, 0.2447, 0.44]], "relaxed_in": "r²SCAN+rVV10", "starting_structure": "a calculated one, made by putting other elements into a structure from the Materials Project or the Crystallography Open Database and relaxing it with the learned potential PET-OMat"}, "values": {"sites": {"La": {"Vzz_1e21_V_per_m2": -3.13, "asymmetry": 0.17, "isotope": "139La", "quadrupole_coupling_size_MHz": 15.6, "highest_NQR_line_MHz": 3.33}, "Ni1": {"Vzz_1e21_V_per_m2": -1.1, "asymmetry": 0.0, "isotope": "61Ni", "quadrupole_coupling_size_MHz": 4.31, "highest_NQR_line_MHz": 2.16}, "Ni2": {"Vzz_1e21_V_per_m2": -1.72, "asymmetry": 0.24, "isotope": "61Ni", "quadrupole_coupling_size_MHz": 6.74, "highest_NQR_line_MHz": 3.4}, "Sb1": {"Vzz_1e21_V_per_m2": -41.2, "asymmetry": 0.0, "Vzz_axis": "along c", "isotope": "121Sb", "quadrupole_coupling_size_MHz": 541, "highest_NQR_line_MHz": 162}, "Sb2": {"Vzz_1e21_V_per_m2": -40.6, "asymmetry": 0.03, "Vzz_axis": "along c", "isotope": "121Sb", "quadrupole_coupling_size_MHz": 533, "highest_NQR_line_MHz": 160}, "Sb3": {"Vzz_1e21_V_per_m2": 9.56, "asymmetry": 0.06, "Vzz_axis": "at 66° to its shortest bond (to Ni)", "isotope": "121Sb", "quadrupole_coupling_size_MHz": 125, "highest_NQR_line_MHz": 37.6}}}, "ground_state": {"method": "r²SCAN+rVV10", "program": "our DFT code", "energy_above_hull_meV_per_atom": 15, "magnetic_order": "none"}, "notes_on_the_results": {"notes": ["By Löwdin's projections, Sb1's p orbital along the axis of Vzz holds 1.40 electrons, and the two across it 0.99 each on average; Sb2's p orbital along the axis of Vzz holds 1.40 electrons, and the two across it 1.00 each on average; Sb3's p orbital along the axis of Vzz holds 1.20 electrons, and the two across it 1.25 each on average. These counts move charge from anions to cations, so they compare only between sites with like neighbours, and to about 0.03 electron. In our tests such counts followed large changes of a gradient, but not always those of about 10%.", "The gradient at Ni1 and Ni2 is less sure than the known error says. In our repeats of gradients over 0.3 × 10²¹ V/m² that passed our other checks, our DFT code's and VASP's sizes differed by over a quarter at 17 of 48 sites of Ni and 12 of 44 of Ir, against 4% of all others.", "At La, Ni1 and Ni2, a coarser mesh of k-points may change the gradient by up to a quarter, or by 0.04 × 10²¹ V/m² where it is small."]}, "run_times": {"this_property": ["Our DFT code, r²SCAN+rVV10 single point with electric field gradients, 2 runs (15 atoms): 29 s (243 k-points) and 46 s (512 k-points) on 16 vCPUs (AMD EPYC).", "Our DFT code, r²SCAN+rVV10 single point (15 atoms, 243 k-points): 38 s on 16 vCPUs (AMD EPYC).", "Together these used 30 vCPU-minutes."]}}